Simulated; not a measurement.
{"formula": "MnCuAu2", "space_group": "I4/mmm", "property": "orbital make-up of the electronic states", "method": {"name": "r²SCAN, with Löwdin's projections of the states", "program": "our DFT code", "known_error": "In our tests on 61 crystals, our DFT code and VASP agreed within 0.05 eV on a centre and 1 point on a share nine times in ten, but another choice of orbitals often changes a share by 10 to 60% of itself, and typically moves a centre by 0.1 eV, or by 0.3 for an early metal's d and 0.7 for a metal's p."}, "notes": ["Our DFT code projects the states on free atoms' orbitals, made orthogonal by Löwdin's method, and our own script averages over energy, so counts and shares are approximate.", "A shell's centre is the mean energy of the middle 80% of its filled states, over all its element's atoms, and its marks are the means around their 10% and 90% points. Its count includes its share of the bonds, so a formally empty shell has one too.", "Energies are from the Fermi level, and states are counted down to −12 eV. A shell may have gaps between its marks, so its centre is a mean and needn't be a level. Weight in a distant band can pull a mark far out, and the centre too.", "Densities of states are of both spins, and are converged to about 5%, except beside narrow peaks and in dips. Those at the Fermi level are averaged over about 0.1 eV, so beside a steep edge they take in its tail.", "These states are calculated without spin–orbit coupling, which would split Au 5d.", "The remaining notes are on the crystal's structure and ground state.", "A non-collinear magnetic order, of which none was calculated, may be lower.", "r²SCAN can give a metal moments that are too large, or that the real one lacks, and can choose the wrong order."], "caution": "Some of these results are doubtful; see the notes after them.", "structure": {"cell": {"a": 4.164, "c": 7.151}, "sites": [["Mn", "2a", 0, 0, 0], ["Cu", "2b", 0, 0, 0.5], ["Au", "4d", 0, 0.5, 0.25]], "relaxed_in": "r²SCAN", "starting_structure": "a calculated one from the Alexandria database"}, "values": {"filled_shells": {"Mn 3d": {"electrons_per_atom": 5.5, "centre_eV": -3.52, "lower_mark_eV": -5.8, "upper_mark_eV": -1.9}, "Cu 3d": {"electrons_per_atom": 9.8, "centre_eV": -2.61, "lower_mark_eV": -4.4, "upper_mark_eV": -2.0}, "Au 5d": {"electrons_per_atom": 9.7, "centre_eV": -5.05, "lower_mark_eV": -6.5, "upper_mark_eV": -2.8}}, "states_at_the_fermi_level_per_eV_per_atom": 0.31, "mean_states_per_eV_per_atom_in_ranges_from_the_fermi_level": {"−1.5 to 0 eV": 0.34, "−0.3 to 0 eV": 0.32, "0 to 0.3 eV": 0.34, "0 to 1.5 eV": 0.42}, "shares_at_the_fermi_level_percent": {"Mn 3d": 24, "Au 5d": 12, "Cu 3d": 5, "the rest": 59}, "states_at_the_fermi_level_per_eV_per_atom_of_its_element": {"Mn 3d": 0.3, "Cu 3d": 0.069, "Au 5d": 0.073}}, "ground_state": {"method": "r²SCAN", "program": "our DFT code", "energy_above_hull_meV_per_atom": 34, "magnetic_order": "antiferromagnetic"}, "notes_on_the_results": {"notes": ["Within 1.5 eV of the Fermi level the density of states, per eV and atom and averaged over about 0.1 eV, is highest (0.57) at +1.15 eV. Within 1.5 eV of the Fermi level it is lowest (0.31) at the Fermi level.", "The rest of the states lies in shells that aren't named, such as most elements' outer s, or in no orbital, as between the atoms. At the Fermi level it is so large that the named shells are a poor description. Most metals' empty p shells aren't projected on, so their neighbours' counts and shares take in part of that weight.", "The remaining notes are on the crystal's structure and ground state.", "In its magnetic order, a distortion strains the crystal by up to 0.4%, which is averaged out in the structure that is given."]}, "run_times": {"this_property": ["Our DFT code, r²SCAN single point with density of states (8 atoms, 10×10×10 k-mesh, 18×18×18 k-mesh for the density of states, spin-polarised): 2.3 min on 16 vCPUs (Intel Xeon)."]}}